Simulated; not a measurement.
{"material": "amorphous SiO₂/largely crystalline HfO₂ with an oxide layer of 50% Sc and 50% W", "family": "dipole layers between amorphous silica and largely crystalline hafnia", "design": {"dopant": "W", "codopant": "Sc", "share": 50}, "added_cations_1e14_per_cm2": {"Sc": 3.63, "W": 3.63}, "method": "Learned potentials made this structure. NEP89 quenched the two films, and PET-MAD relaxed them, and then, with every mass set to 25 u, melted the middle of the stack at 5000 K, held it at 3200 K for 4.5 ps, cooled it to 1400 K in 9 ps and then to 100 K, and relaxed it. r²SCAN at 500 eV (PAW, Γ point, dipole correction) then relaxed it for up to 12 steps, towards 0.12 eV/Å. Atoms tagged 0 stayed where the potentials put them, and those tagged 2 moved as one body. The undoped stacks' and crystalline oxides' values were calculated beforehand in the DFT code, with the same PAW files. A threshold shift is the vacuum step of a blank, which is the same stack with a layer of HfO₂, less this stack's.", "check_against_measurements": "This method missed its check: for six elements, differences between mean shifts were 0.32 V off, where 0.25 was allowed and predicting no change gives 0.44. That supports a large change's direction, and not its size. The other quantities are unchecked. Measured with Sc alone, in other stacks: −0.05 V for a whole film of its oxide, with fixed charge taken out (Adachi et al., ECS Transactions 11(4), 157, 2007). No measured shift was compared for W.", "limits": "There is no silicon channel, gate metal or fixed charge, and the layer was put at the interface by hand. The potentials have no explicit long-range electrostatics. PET-MAD's energies favour large dipoles more than r²SCAN's do, so it probably exaggerates differences between layers. The slab's free faces can set its gap. The melt's height is fixed by an assumed volume for each oxide, which the added thickness mostly repeats.", "note": "This is one small glass. Its step scatters from glass to glass by 0.6 to 1.2 V, depending on the layer, so only the mean of many is a prediction. A state's shares are as the DFT code divides it among the atoms, and another division would give other shares.", "zero_of_the_shifts": "The blank only adds HfO₂ to HfO₂, which should shift nothing, yet its vacuum step lies 0.26 ± 0.05 V from that of the stack with no layer, for an unknown cause. So the zero of these shifts is unsure by about that much, and those from the blank were mostly more negative than the measured ones. This layer's mean shift is negative from the blank and positive from the stack with no layer, so the calculation doesn't show which way it moves a threshold.", "threshold_shift_of_all_cells_V": {"mean": -0.121, "standard_error": 0.074, "cells": 128, "mean_from_the_stack_with_no_layer": 0.144}, "r2SCAN": {"vacuum_step_hafnia_less_silica_eV": -0.169, "slab_gap_eV": 3.287, "highest_filled_state_shares": {"O": 0.95, "Si": 0.0, "Hf": 0.05, "Sc": 0.0, "W": 0.0}, "lowest_empty_state_shares": {"O": 0.39, "Si": 0.02, "Hf": 0.01, "Sc": 0.05, "W": 0.53}, "threshold_shift_V": -0.782, "largest_force_left_eV_per_angstrom": 0.104, "dopants": {"Sc": {"effective_coordination_number": 4.74, "oxygen_bond_angstrom": 2.054, "share_of_its_oxygens_on_Si": 0.53, "share_of_its_oxygens_on_Hf": 0.24}, "W": {"effective_coordination_number": 4.23, "oxygen_bond_angstrom": 1.807, "share_of_its_oxygens_on_Si": 0.29, "share_of_its_oxygens_on_Hf": 0.24}}, "Si_O_Si_bridges": 40, "oxygens_on_one_Si": 15, "O_O_bonds": 0}, "structure_from_the_learned_potentials": {"cell_angstrom": [10.5, 10.5, 30.0], "elements": "O O O O Si O O Si O O O Si O O Si O O Si O O O O O O O O O O Si O Si O Si O O Si O Si O O O O Si O Si O O Si O O Si Si Si O O Si O O O O O Si Si O Si Si O Si Si Si O O O O O O O O O O Hf Hf Hf Hf Hf O Hf O O Hf Hf O O O O O O O O Hf O O O Hf Hf O Hf O O Hf Hf O Hf O O Hf O O O O O O Hf O O Hf Hf Hf O O Hf Hf Hf O Hf O O O O O O O O O O O Sc O O O O W Sc O Sc O W O O O O W W O O O O Sc O O", "tags": "01000010101100001000110010110110011101110110101010101000111111100011011021212121222121112212122222112212122111122221211112211211211122221111122111111111111111111111111111", "positions_angstrom": [[1.927, 1.31, 7.822], [9.655, 9.038, 14.781], [3.949, 4.829, 6.051], [0.362, 1.265, 5.702], [1.901, 1.433, 6.19], [4.692, 8.739, 5.567], [6.797, 7.761, 15.188], [2.369, 4.428, 6.181], [0.286, 9.206, 12.276], [0.579, 6.617, 7.625], [8.858, 7.351, 12.876], [5.836, 7.549, 16.539], [9.398, 4.539, 7.402], [5.057, 4.369, 8.252], [8.849, 8.543, 6.247], [2.846, 0.21, 5.675], [2.394, 8.472, 10.889], [0.757, 1.27, 8.939], [10.086, 7.746, 5.526], [2.122, 8.178, 6.046], [9.448, 1.496, 11.554], [9.519, 4.065, 16.958], [7.41, 8.107, 5.614], [7.438, 3.297, 8.628], [4.165, 1.212, 12.042], [5.612, 6.641, 6.861], [5.068, 7.814, 9.692], [3.088, 5.544, 14.43], [5.364, 5.053, 6.821], [0.425, 3.776, 12.05], [2.991, 1.35, 13.178], [6.166, 9.104, 7.685], [8.04, 3.655, 7.15], [1.54, 1.41, 12.404], [0.166, 5.123, 9.764], [8.848, 8.459, 9.431], [9.86, 1.13, 8.134], [0.917, 9.061, 10.77], [6.387, 3.663, 16.747], [0.855, 2.487, 10.006], [2.357, 2.89, 5.628], [8.471, 9.946, 10.046], [9.48, 8.798, 13.183], [6.804, 4.389, 6.34], [0.404, 2.178, 11.568], [1.598, 4.3, 7.637], [5.058, 0.021, 9.771], [5.981, 8.136, 6.378], [6.824, 1.011, 11.435], [1.528, 5.65, 5.426], [5.322, 1.212, 10.876], [9.491, 1.085, 6.547], [6.093, 3.877, 9.381], [8.904, 10.156, 6.095], [3.611, 9.394, 7.873], [0.962, 7.053, 6.108], [5.839, 2.203, 14.445], [10.335, 8.11, 9.975], [7.715, 7.458, 10.004], [0.936, 10.474, 9.921], [6.375, 5.27, 10.169], [8.283, 0.329, 11.42], [6.28, 6.887, 10.434], [8.875, 8.168, 7.821], [4.966, 9.235, 8.764], [0.256, 5.11, 8.14], [5.82, 7.009, 11.974], [1.045, 4.874, 11.066], [3.306, 9.262, 6.274], [9.721, 5.178, 15.757], [5.358, 2.709, 10.222], [8.444, 2.309, 6.327], [2.566, 6.603, 24.512], [0.831, 0.257, 18.98], [2.562, 1.354, 24.514], [6.018, 0.341, 20.921], [6.064, 9.043, 24.57], [0.898, 2.977, 18.904], [4.311, 1.393, 22.56], [2.56, 0.238, 20.875], [9.564, 5.232, 23.04], [4.314, 2.647, 24.144], [0.815, 7.895, 24.142], [9.707, 4.145, 19.187], [7.813, 7.896, 24.142], [0.892, 8.237, 18.715], [0.806, 6.858, 20.375], [9.555, 2.783, 20.716], [7.813, 1.396, 22.559], [0.814, 2.645, 24.143], [0.889, 1.645, 20.463], [2.564, 9.044, 24.574], [0.486, 4.488, 14.852], [0.815, 4.117, 22.754], [0.81, 1.395, 22.558], [2.564, 3.795, 24.572], [9.562, 6.6, 24.512], [7.811, 6.646, 22.557], [2.316, 5.661, 11.443], [2.559, 9.517, 19.167], [6.062, 6.602, 24.512], [9.564, 3.791, 24.565], [2.486, 8.042, 20.656], [2.566, 10.482, 23.045], [9.704, 9.543, 19.233], [6.064, 1.354, 24.514], [6.064, 5.232, 23.041], [6.404, 8.891, 17.315], [9.61, 5.459, 20.914], [5.893, 9.579, 19.193], [4.438, 1.784, 20.348], [7.813, 9.369, 22.754], [6.064, 10.482, 23.044], [9.564, 9.04, 24.565], [6.064, 3.794, 24.569], [7.882, 1.547, 20.407], [4.312, 6.644, 22.555], [4.24, 8.344, 18.938], [9.372, 7.886, 20.31], [2.648, 2.796, 20.695], [6.291, 7.966, 20.342], [4.314, 4.117, 22.755], [4.313, 7.894, 24.142], [9.641, 0.244, 20.941], [7.756, 0.803, 16.393], [7.814, 2.647, 24.143], [5.835, 4.519, 18.64], [7.769, 6.547, 20.489], [4.314, 9.367, 22.755], [2.525, 5.502, 20.888], [2.543, 4.205, 19.184], [4.264, 6.909, 20.414], [9.565, 10.482, 23.042], [0.818, 9.368, 22.756], [2.564, 5.232, 23.042], [7.813, 4.118, 22.753], [7.806, 10.395, 19.161], [0.003, 1.349, 16.37], [5.951, 5.484, 20.822], [7.849, 5.125, 19.04], [6.332, 2.788, 20.047], [9.564, 1.35, 24.515], [0.813, 6.643, 22.558], [4.291, 0.361, 18.925], [8.354, 5.309, 14.909], [8.473, 2.79, 14.918], [7.984, 9.385, 15.948], [0.805, 5.475, 18.942], [3.009, 0.176, 14.297], [8.337, 9.918, 12.745], [9.28, 9.072, 17.337], [8.992, 2.088, 16.632], [0.45, 8.322, 16.511], [2.964, 2.753, 14.048], [3.641, 7.338, 11.861], [2.373, 9.431, 16.758], [6.738, 3.56, 14.98], [4.105, 5.614, 18.914], [10.296, 6.519, 16.359], [3.882, 8.376, 13.465], [1.64, 7.993, 14.754], [2.284, 4.178, 15.062], [3.084, 8.917, 15.069], [8.662, 2.305, 18.459], [6.028, 6.207, 17.34], [4.262, 3.145, 18.777], [4.321, 7.877, 16.0], [7.23, 6.551, 13.668], [2.596, 4.142, 16.78], [6.061, 4.854, 13.925]]}, "structure_after_r2SCAN": {"cell_angstrom": [10.5, 10.5, 30.0], "elements": "O O O O Si O O Si O O O Si O O Si O O Si O O O O O O O O O O Si O Si O Si O O Si O Si O O O O Si O Si O O Si O O Si Si Si O O Si O O O O O Si Si O Si Si O Si Si Si O O O O O O O O O O Hf Hf Hf Hf Hf O Hf O O Hf Hf O O O O O O O O Hf O O O Hf Hf O Hf O O Hf Hf O Hf O O Hf O O O O O O Hf O O Hf Hf Hf O O Hf Hf Hf O Hf O O O O O O O O O O O Sc O O O O W Sc O Sc O W O O O O W W O O O O Sc O O", "tags": "01000010101100001000110010110110011101110110101010101000111111100011011021212121222121112212122222112212122111122221211112211211211122221111122111111111111111111111111111", "positions_angstrom": [[1.927, 1.31, 7.822], [9.878, 9.027, 14.552], [3.949, 4.829, 6.051], [0.362, 1.265, 5.702], [1.901, 1.433, 6.19], [4.692, 8.739, 5.567], [7.007, 7.919, 14.813], [2.369, 4.428, 6.181], [0.439, 9.305, 12.143], [0.579, 6.617, 7.625], [9.151, 7.294, 12.6], [6.06, 7.735, 16.166], [9.398, 4.539, 7.402], [5.057, 4.369, 8.252], [8.849, 8.543, 6.247], [2.846, 0.21, 5.675], [2.463, 8.351, 10.781], [0.757, 1.27, 8.939], [10.086, 7.746, 5.526], [2.122, 8.178, 6.046], [9.352, 1.467, 11.494], [9.855, 4.169, 16.485], [7.41, 8.107, 5.614], [7.438, 3.297, 8.628], [4.059, 1.285, 11.877], [5.612, 6.641, 6.861], [5.094, 7.802, 9.605], [3.495, 5.972, 13.815], [5.364, 5.053, 6.821], [0.063, 3.831, 11.982], [2.941, 1.557, 13.021], [6.166, 9.104, 7.685], [8.04, 3.655, 7.15], [1.437, 1.589, 12.376], [0.071, 5.173, 9.74], [8.856, 8.447, 9.424], [9.86, 1.13, 8.134], [1.031, 9.034, 10.649], [6.677, 3.773, 16.412], [0.755, 2.499, 9.978], [2.357, 2.89, 5.628], [8.432, 9.933, 9.989], [9.665, 8.765, 12.983], [6.804, 4.389, 6.34], [0.249, 2.253, 11.526], [1.598, 4.3, 7.637], [5.059, 0.034, 9.727], [5.981, 8.136, 6.378], [6.758, 0.907, 11.477], [1.528, 5.65, 5.426], [5.305, 1.209, 10.839], [9.491, 1.085, 6.547], [6.105, 3.89, 9.376], [8.904, 10.156, 6.095], [3.611, 9.394, 7.873], [0.962, 7.053, 6.108], [5.959, 2.288, 14.165], [10.36, 8.132, 9.925], [7.736, 7.428, 9.992], [1.039, 10.456, 9.842], [6.374, 5.283, 10.156], [8.232, 0.274, 11.382], [6.263, 6.906, 10.381], [8.875, 8.168, 7.821], [4.966, 9.235, 8.764], [0.256, 5.11, 8.14], [5.821, 7.062, 11.917], [0.748, 5.021, 11.166], [3.306, 9.262, 6.274], [9.946, 5.392, 15.397], [5.42, 2.707, 10.215], [8.444, 2.309, 6.327], [2.81, 6.88, 24.083], [1.063, 0.489, 18.592], [2.806, 1.631, 24.086], [6.243, 0.596, 20.496], [6.308, 9.32, 24.142], [1.17, 3.217, 18.468], [4.555, 1.67, 22.132], [2.838, 0.529, 20.443], [9.808, 5.509, 22.612], [4.558, 2.924, 23.716], [1.059, 8.172, 23.714], [9.963, 4.385, 18.736], [8.057, 8.173, 23.713], [1.098, 8.468, 18.341], [1.042, 7.102, 19.969], [9.794, 3.058, 20.27], [8.057, 1.673, 22.131], [1.058, 2.922, 23.714], [1.124, 1.905, 20.036], [2.808, 9.321, 24.145], [0.781, 4.973, 14.402], [1.059, 4.394, 22.326], [1.054, 1.672, 22.13], [2.808, 4.072, 24.143], [9.806, 6.877, 24.084], [8.055, 6.923, 22.129], [2.034, 5.716, 11.632], [2.8, 9.761, 18.765], [6.306, 6.88, 24.084], [9.808, 4.068, 24.137], [2.725, 8.294, 20.242], [2.81, 10.759, 22.617], [9.923, 9.793, 18.862], [6.308, 1.631, 24.086], [6.308, 5.509, 22.613], [6.664, 9.051, 16.948], [9.858, 5.709, 20.475], [6.138, 9.821, 18.793], [4.65, 2.01, 19.921], [8.057, 9.646, 22.326], [6.308, 10.76, 22.616], [9.808, 9.317, 24.137], [6.308, 4.071, 24.14], [8.117, 1.805, 19.99], [4.556, 6.921, 22.127], [4.488, 8.588, 18.537], [9.597, 8.137, 19.921], [2.885, 3.066, 20.302], [6.547, 8.2, 19.917], [4.558, 4.394, 22.326], [4.557, 8.171, 23.714], [9.869, 0.53, 20.524], [7.937, 0.985, 16.004], [8.058, 2.924, 23.714], [6.068, 4.735, 18.26], [8.026, 6.779, 20.06], [4.558, 9.644, 22.327], [2.768, 5.77, 20.477], [2.79, 4.462, 18.82], [4.512, 7.163, 19.998], [9.809, 10.759, 22.614], [1.062, 9.645, 22.327], [2.808, 5.509, 22.614], [8.057, 4.396, 22.325], [8.032, 10.643, 18.766], [0.181, 1.418, 15.921], [6.207, 5.723, 20.382], [8.11, 5.35, 18.594], [6.559, 3.029, 19.619], [9.808, 1.627, 24.086], [1.057, 6.92, 22.129], [4.537, 0.598, 18.487], [8.566, 5.427, 14.587], [8.675, 2.894, 14.463], [8.184, 9.56, 15.578], [1.064, 5.714, 18.531], [3.012, 0.476, 14.203], [8.397, 9.805, 12.66], [9.48, 9.302, 16.992], [9.217, 2.238, 16.213], [0.632, 8.476, 16.236], [3.067, 3.08, 13.67], [3.623, 7.332, 12.042], [2.595, 9.661, 16.512], [6.938, 3.609, 14.64], [4.345, 5.854, 18.517], [10.402, 6.698, 16.145], [4.068, 8.832, 13.184], [1.898, 8.136, 14.515], [2.575, 4.656, 14.507], [3.27, 9.177, 14.83], [8.941, 2.485, 18.036], [6.234, 6.358, 16.898], [4.476, 3.38, 18.343], [4.546, 8.125, 15.675], [7.42, 6.613, 13.384], [2.914, 4.592, 16.196], [6.283, 4.904, 13.581]]}, "run_times": ["melt and quench of 2 cells with the learned potential PET-MAD, 64 runs (170 atoms): 4,254 to 5,451 s each on 4 vCPUs (AMD EPYC).", "r²SCAN relaxation, 128 runs (170 atoms): 150 to 1,060 s each on 16 vCPUs (AMD EPYC, Intel Xeon).", "HSE06 single point, 4 runs (170 atoms): 448 to 1,343 s each on 16 vCPUs (AMD EPYC, Intel Xeon)."]}